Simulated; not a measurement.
{"formula": "Sn2OF2", "space_group": "C2/m", "property": "relaxed structure and formation energy", "method": {"name": "r²SCAN+rVV10", "program": "our DFT code", "known_error": "On layered crystals in our tests, it missed measured formation enthalpies by 0.08 eV per atom and volumes by 1.9% on average; but in 131 F-rich crystals, r²SCAN+rVV10, mostly without a U, made every volume smaller than the measured one, by 6% on average. Its competing phases and elements may have used any of our builds. Put on one zero, their energies agreed within 0.13 meV per atom in nine of ten, but about one magnetic run in fifty ended in another state."}, "notes": ["A learned potential took the relaxation's first steps, and DFT finished it. No distortion of lower symmetry was looked for, except any that an order of spins or orbitals brings, so the crystal may be unstable against one.", "The values with spin–orbit coupling rest on a further run, with no atom moved. All the others leave it out. In our tests on six compounds, our DFT code and VASP differed by 0.01 eV per atom on average in the coupling's effect on the formation energy.", "The hull is built from a list of measured and predicted phases of these elements, in the same method. Most of those were relaxed by a learned potential and then loosely by DFT, which in a few left the potential's cell as it was.", "A label such as Sn1 counts that element's sites, in the structure's order.", "A crystal with this formula and space group has been made, but this one began from another, predicted structure, and needn't have the same arrangement of atoms.", "The formation energy is relative to grey Sn, O₂ molecules and F₂ molecules.", "The gap in r²SCAN+rVV10 is typically 20 to 30% too narrow, by our tests."], "values": {"formation_energy_eV_per_atom": -1.97, "energy_above_hull_meV_per_atom": 83, "cohesive_energy_eV_per_atom": 4.28, "band_gap_eV": 2.57, "gap_is_direct": false, "least_direct_gap_eV": 2.85, "density_g_per_cm3": 5.38, "volume_Å3_per_atom": 17.99, "magnetic_order": "none", "formation_energy_with_spin_orbit_eV_per_atom": -1.959, "band_gap_with_spin_orbit_eV": 2.56, "least_direct_gap_with_spin_orbit_eV": 2.83, "dimensions_of_bonding": 2, "is_polar": false, "nearest_neighbours_Å": {"Sn–O": 2.03, "Sn–F": 2.21}, "neighbours": {"Sn1": "2 O at 2.08 and 2.16 Å and 3 F (2 at 2.31 and 1 at 2.81 Å)", "Sn2": "1 O at 2.03 Å and 3 F (1 at 2.21 and 2 at 2.36 Å) [SnOF₃, all to one side, with angles of 68, 86, 90 and 136°]", "O": "3 Sn (1 at 2.03, 1 at 2.08 and 1 at 2.16 Å)", "F1": "3 Sn (1 at 2.21 and 2 at 2.36 Å)", "F2": "3 Sn (2 at 2.31 and 1 at 2.81 Å, the nearest two 142° apart)"}, "shortest_distances_of_other_pairs_Å": {"Sn–Sn": 3.37}, "lowest_mixture_of_other_formulas": [{"formula": "SnF2", "space_group": "Pbcn", "share_of_atoms": 0.6, "formation_energy_eV_per_atom": -2.446, "structure_is_from": "our own calculations"}, {"formula": "SnO2", "space_group": "P4_2/mnm", "share_of_atoms": 0.3, "formation_energy_eV_per_atom": -1.953, "structure_is_from": "the Materials Project"}, {"formula": "Sn", "share_of_atoms": 0.1}], "energy_above_that_mixture_meV_per_atom": 83}, "measured": ["Measured: density 5.11 g/cm³ (single crystal, measured density).", "Measured: volume 18.87 Å³/atom (diffraction)."], "structure": {"cell": {"a": 11.638, "b": 4.373, "c": 8.321, "beta": 121.82}, "sites": [["Sn", "4i", 0.0711, 0, 0.3683], ["Sn", "4i", 0.3129, 0, 0.8766], ["O", "4i", 0.1208, 0, 0.6482], ["F", "4i", 0.2352, 0, 0.0686], ["F", "4i", 0.3542, 0, 0.5553]], "relaxed_in": "r²SCAN+rVV10", "before_relaxation": {"source": "a calculated one from the Alexandria database", "space_group": "C2/m", "cell": {"a": 11.727, "b": 4.575, "c": 8.593, "beta": 120.71}, "sites": [["Sn", "4i", 0.0779, 0, 0.377], ["Sn", "4i", 0.3082, 0, 0.8725], ["O", "4i", 0.1197, 0, 0.6479], ["F", "4i", 0.223, 0, 0.0571], ["F", "4i", 0.3557, 0, 0.5718]]}}, "notes_on_the_results": {"notes": ["Through its 2 O and 3 F, Sn1 shares edges with 3 Sn, and corners with 4 Sn (Sn–O/F–Sn 124 to 142°). Through its 1 O and 3 F, Sn2 shares edges with 2 Sn, and corners with 4 Sn (Sn–O/F–Sn 124 to 136°).", "The strongest bonds, judged by their lengths, form layers, and the shortest contact between those is Sn–F at 2.81 Å.", "Another structure of this formula, a measured one (COD 2106752) in space group C2/m too but with its atoms arranged differently, lies 68 meV per atom below the crystal. That structure has a formation energy of −2.039 eV per atom and 18.1 Å³ per atom, and is listed with 10 atoms in its primitive cell. On its own mesh of k-points, that structure's gap is 2.6 eV in r²SCAN+rVV10.", "The SnF₂ in the mixture lies 5 meV per atom below a measured form, which is in space group C2/c (COD 1523455).", "No moments survive from a start with parallel spins.", "The band gap is indirect, from Γ to the zone-boundary point k = (0.5, 0.5, 0). The least direct gap lies at a point near k = (0, 0.31, 0). Here k is in the reciprocal axes of the conventional cell."]}, "run_times": {"relaxation_and_ground_state": ["The learned potential PET-MAD, first guess at the structure, which DFT may not use (10 atoms): 11 s on 4 vCPUs (AMD EPYC).", "Our DFT code, r²SCAN+rVV10 single point, 2 runs (10 atoms): 6 s (36 k-points) and 9 s (60 k-points, spin-polarised) on 4 vCPUs (AMD EPYC).", "Our DFT code, r²SCAN+rVV10 relaxation, 2 runs (10 atoms): 8 s (240 k-points, 2 steps) and 9 s (60 k-points, 9 steps) on 16 vCPUs (AMD EPYC).", "Our DFT code, r²SCAN+rVV10 single point with band energies (10 atoms, 60 k-points, bands at 105 k-points): 7 s on 16 vCPUs (AMD EPYC).", "Our DFT code, r²SCAN+rVV10 single point with band energies, 3 runs (10 atoms, 60 k-points): from 7 s (bands at 9 k-points) to 11 s (bands at 15 k-points) on 4 vCPUs (AMD EPYC), summing to 28 s.", "Our DFT code, r²SCAN+rVV10+SOC single point with band energies (10 atoms, 36 k-points, bands at 12 k-points): 7 s on 16 vCPUs (AMD EPYC).", "Together these used 12 vCPU-minutes."]}}